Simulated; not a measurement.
{"formula": "BaCo2Ga3", "space_group": "Cmcm", "property": "altermagnetism and spin splitting", "method": {"name": "r²SCAN", "program": "dft", "known_error": "Its classing of a given order agreed with a second analysis for all 137 antiferromagnets in our tests, so it is as sure as the calculated order and structure."}, "notes": ["The remaining notes are on the crystal's structure and ground state.", "r²SCAN puts the magnetic metals Cr, Fe and Co too low in energy beside many of their compounds, so one that has been made can seem unstable, most of all where that element is among its competing phases.", "r²SCAN can give a metal moments that are too large, or that the real one lacks, and can choose the wrong order."], "structure": {"cell": {"a": 10.636, "b": 8.096, "c": 5.006}, "sites": [["Ba", "4c", 0, 0.1499, 0.25], ["Co", "8e", 0.2995, 0, 0], ["Ga", "4c", 0, 0.567, 0.25], ["Ga", "8g", 0.2011, 0.7713, 0.25]], "relaxed_in": "r²SCAN", "starting_structure": "a calculated one from the Alexandria database"}, "values": {"is_altermagnet": false, "largest_spin_moment_within_a_sphere_μB": 1.54, "best_other_order_less_best_altermagnet_meV_per_magnetic_atom": -272}, "ground_state": {"method": "r²SCAN", "program": "dft", "energy_above_hull_meV_per_atom": 46, "magnetic_order": "antiferromagnetic"}, "notes_on_the_results": {"notes": ["In the calculated order, spins are parallel out to 2.50 Å, and opposed in all of the Co–Co pairs at 4.18 Å and in none at 4.27 Å. The real crystal's pattern can be another.", "It isn't an altermagnet, since a translation takes one spin's atoms to the other's, which makes the two spins' bands the same at every k-point. Of the orders that were searched, the best altermagnet lies 272 meV per Co higher. That compares the best order of each sort on the structure and k-points of the search's rougher runs, and so leaves out what each gains by relaxing."]}}